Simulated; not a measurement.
{"formula": "FeRhPdZn", "space_group": "F-43m", "property": "magnetic moments under pressure", "method": {"name": "r²SCAN, from cells of slightly less and more volume with the shape and atoms relaxed, at 0 K", "program": "dft", "known_error": "In our tests of r²SCAN on three strongly magnetic metals, the net moment's fall with pressure was within 12% of the measured one in two of them, but three times too small in YFe₂, and in 29 crystals whose d ln m/d ln V was 1 or more, another meta-GGA found no magnetic order in half, and typically differed by a factor of two in the rest."}, "notes": ["The remaining notes are on the crystal's structure and ground state.", "r²SCAN puts the magnetic metals Cr, Fe and Co too low in energy beside many of their compounds, so one that has been made can seem unstable, most of all where that element is among its competing phases.", "r²SCAN can give a metal moments that are too large, or that the real one lacks, and can choose the wrong order."], "caution": "Some of these results are doubtful; see the notes after them.", "values": {"log_moment_slope_with_log_volume": 0.26, "hydrostatic_bulk_modulus_GPa": 190}, "structure": {"cell": {"a": 6.011}, "sites": [["Fe", "4a", 0, 0, 0], ["Rh", "4c", 0.25, 0.25, 0.25], ["Pd", "4d", 0.75, 0.75, 0.75], ["Zn", "4b", 0.5, 0.5, 0.5]], "relaxed_in": "r²SCAN", "starting_structure": "a calculated one from the Alexandria database"}, "ground_state": {"method": "r²SCAN", "program": "dft", "energy_above_hull_meV_per_atom": 57, "magnetic_order": "ferromagnetic"}, "notes_on_the_results": {"notes": ["With 2% less and more volume (steps of 0.02 in ln V), and the shape and atoms relaxed, in the same magnetic order, the pressure changes by +3.99 and −3.61 GPa, which is a bulk modulus of 190 GPa.", "The integral of the spin density's size, which is 1.13 μB per atom, changes by −0.52% when squeezed and by +0.51% when stretched, so d ln m/d ln V is 0.26. The net moment changes by −0.010 and +0.009 μB per formula unit.", "Its elastic constants didn't settle whether the structure is mechanically stable, and these results are for it with its symmetry kept."]}, "run_times": {"this_property": ["r²SCAN relaxation in a fixed cell, 3 runs (4 atoms, 16×16×16 k-mesh, spin-polarised, 1 step): 7 to 10 s each on 16 vCPUs (AMD EPYC), summing to 25 s."]}}